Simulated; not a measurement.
{"formula": "Ag2HgSnTeSe3", "space_group": "Cm", "property": "point defect", "of": {"defect": "Se vacancy", "site": ["Se", "2a", 0.8391, 0, 0.7203]}, "method": {"name": "HSE06 supercell at one k-point, with the atoms held where r²SCAN+rVV10 left them after a search in PBEsol, and corrected for its size", "program": "VASP 6.6.1, with our DFT code for the band gap and the permittivities, and pydefect 0.10.1 for the correction", "known_error": "Seven anion vacancies' levels were 0.5 eV from measured ones on average; those tests had no host whose gap r²SCAN closes."}, "notes": ["The remaining notes are on the crystal's structure and ground state.", "r²SCAN+rVV10 puts Cu's and Ag's filled d levels too high, so such a compound's gap is typically 0.6 to 1.1 eV too narrow, and can close."], "caution": "Some of these results are doubtful; see the notes after them.", "structure": {"cell": {"a": 8.707, "b": 8.533, "c": 7.527, "beta": 124.39}, "sites": [["Ag", "4b", 0, 0.227, 0], ["Hg", "2a", 0.4573, 0, 0.4825], ["Sn", "2a", 0.9608, 0, 0.482], ["Te", "2a", 0.3457, 0, 0.7621], ["Se", "2a", 0.8391, 0, 0.7203], ["Se", "4b", 0.3599, 0.2592, 0.2341]], "relaxed_in": "r²SCAN+rVV10", "starting_structure": "a calculated one from the Open Quantum Materials Database"}, "values": {"host_band_gap_eV": 0.28, "stable_charges": [0], "further_charges_may_be_stable": true, "transition_levels": []}, "ground_state": {"method": "r²SCAN+rVV10", "program": "our DFT code", "energy_above_hull_meV_per_atom": 33, "magnetic_order": "none"}, "notes_on_the_results": {"notes": ["Charges from +2 to 0 were calculated, in a supercell of 48 atoms whose images lie 11.4 Å apart. There, at one mean-value k-point, away from Γ, VASP relaxed seven defect structures with PBEsol, and then, with r²SCAN+rVV10, the best at each charge that the defect held. A relaxation stops, often at its first step in the second functional, once it is predicted to gain under 4 meV more in the first or 8 meV in the second, and that gain is counted. One that runs out of steps may have up to 50 meV left. The size correction (after Kumagai and Oba) uses a static permittivity taken as 12.6 to 17.0 by axis. In our DFT code's perturbation theory with r²SCAN a polar vibration is too near zero in frequency to fix the permittivity, and that vibration is taken as real and very soft. That functional gives this crystal next to no gap, so the permittivity is a rough one, from a coarse k-mesh that avoids the points of high symmetry. Of two sites it is on the one that is lowest at a charge of +2, by 0.03 eV in PBEsol. Its other charges were started only there, and on another site its levels may differ.", "VASP then ran HSE06 on one of the defect's structures and on the perfect cell, with the atoms held. Those are the states that were stable in r²SCAN or might become so, and the hybrid hasn't tested any other charge. The valence-band top is the perfect cell's highest level, moved by r²SCAN's step from its k-point to the true top, and the gap of 0.3 eV is HSE06's by our DFT code. Spin–orbit coupling is left out, and may narrow that gap by up to a few tenths of an eV.", "The defect is neutral at every Fermi level, with no level found in the gap. No positive state was found to be stable in the gap. No negative state was found to be stable in the gap.", "Counting from the valence-band top, the study from r²SCAN+rVV10's energies, in the same gap, has no level in the gap.", "At a charge of 0, its nearest Sn (at first 2.55 Å away) moves about 0.6 Å inwards, its 2 nearest Ag (at first 2.61 Å away) move about 0.75 Å outwards, and its nearest Hg (at first 2.74 Å away) moves about 0.5 Å outwards.", "No run was made at a negative charge, since the search stops where PBEsol shows no level of the defect's own for more electrons, so such a state isn't ruled out.", "In r²SCAN+rVV10 the crystal's bands meet or nearly do, so its step to the valence-band top is rough."]}, "run_times": {"this_property": ["Our DFT code, r²SCAN single point, 2 runs (8 atoms): 8 s (45 k-points) and 22 s (180 k-points) on 4 vCPUs (AMD EPYC).", "Our DFT code, r²SCAN single point (8 atoms, 384 k-points): 22 s on 16 vCPUs (AMD EPYC).", "Our DFT code, r²SCAN single point with band energies (8 atoms, 200 k-points, bands at 304 k-points): 27 s on 16 vCPUs (AMD EPYC).", "Our DFT code, r²SCAN single point with band energies, 2 runs (8 atoms): 26 s (75 k-points, bands at 4 k-points) and 29 s (200 k-points, bands at 16 k-points) on 4 vCPUs (AMD EPYC).", "Our DFT code, HSE06 single point with band energies, 3 runs (8 atoms, 75 k-points): from 2.9 min (bands at 5 k-points) to 4.5 min (bands at 3 k-points) on 16 vCPUs (AMD EPYC), summing to 10 min.", "Our DFT code, HSE06 single point (8 atoms, 75 k-points): 1.7 min on 16 vCPUs (AMD EPYC).", "Our DFT code, r²SCAN DFPT permittivity and Born charges with their ground state (8 atoms, 32 k-points): 3.0 min on 16 vCPUs (AMD EPYC).", "Our DFT code, r²SCAN DFPT Γ-point phonons with their ground state (8 atoms, 32 k-points): 13 min on 16 vCPUs (AMD EPYC).", "pydefect, finite-size charge corrections, 4 runs: 2 to 3 s each on 4 vCPUs (Intel Xeon), summing to 10 s.", "Its runs, timed or not, include those on the perfect crystal, and the semilocal search for the defect's structures."]}}